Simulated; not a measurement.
{"formula": "Li3Tl3CrBr8", "space_group": "C2/m", "property": "relaxed structure and formation energy", "method": {"name": "r²SCAN+U+rVV10 (U = 1 eV on Cr)", "program": "our DFT code", "known_error": "On oxides and halides with a U in our tests, it missed measured formation enthalpies by 0.03 eV per atom and volumes by 2% on average. Its competing phases and elements may have used any of our builds. Put on one zero, their energies agreed within 0.13 meV per atom in nine of ten, but about one magnetic run in fifty ended in another state."}, "notes": ["A learned potential took the relaxation's first steps, and DFT finished it. No distortion of lower symmetry was looked for, except any that an order of spins or orbitals brings, so the crystal may be unstable against one.", "The values with spin–orbit coupling rest on a further run, with no atom moved and the spins started along c. All the others leave it out. In our tests on six compounds, our DFT code and VASP differed by 0.01 eV per atom on average in the coupling's effect on the formation energy.", "The hull is built from a list of measured and predicted phases of these elements, in the same method. Most of those were relaxed by a learned potential and then loosely by DFT, which in a few left the potential's cell as it was.", "The energies of the metals with a U, and of O₂, F₂ and Cl₂, each have a shift that is fitted to measured formation enthalpies.", "A label such as Li1 counts that element's sites, in the structure's order.", "The formation energy is relative to bcc Li, hcp Tl, Cr's fitted energy and solid Br₂.", "Our list of phases has no other structure of this formula, so none was compared.", "In our tests on five chlorides and bromides, the gap in r²SCAN with a U was up to 1.5 eV too narrow.", "r²SCAN+U+rVV10 can choose the wrong magnetic order, or give one to a crystal that really has none.", "With a U, an order of the d orbitals can distort a crystal far more than it really does."], "caution": "Some of these results are doubtful; see the notes after them.", "structure": {"cell": {"a": 14.031, "b": 7.847, "c": 8.962, "beta": 121.69}, "sites": [["Li", "2a", 0, 0, 0], ["Li", "4e", 0.25, 0.25, 0], ["Tl", "2d", 0, 0.5, 0.5], ["Tl", "4f", 0.25, 0.25, 0.5], ["Cr", "2b", 0, 0.5, 0], ["Br", "4i", 0.2324, 0, 0.1949], ["Br", "4i", 0.2503, 0, 0.7899], ["Br", "8j", 0.0156, 0.2626, 0.8134]], "relaxed_in": "r²SCAN+U+rVV10 (U = 1 eV on Cr)", "before_relaxation": {"source": "a calculated one from the Alexandria database", "space_group": "R-3m", "cell": {"a": 8.129, "c": 23.167}, "sites": [["Li", "9d", 0.5, 0, 0.5], ["Tl", "9e", 0.5, 0, 0], ["Cr", "3b", 0, 0, 0.5], ["Br", "6c", 0, 0, 0.2315], ["Br", "18h", 0.1607, 0.8393, 0.5633]]}}, "values": {"formation_energy_eV_per_atom": -1.224, "energy_above_hull_meV_per_atom": 49, "band_gap_eV": 1.2, "gap_is_direct": false, "least_direct_gap_eV": 1.29, "density_g_per_cm3": 5.24, "volume_Å3_per_atom": 27.99, "magnetic_order": "ferromagnetic", "kind_of_order_is_decided_in_this_method": false, "net_moment_μB_per_formula_unit": 4.0, "formation_energy_with_spin_orbit_eV_per_atom": -1.189, "band_gap_with_spin_orbit_eV": 1.18, "dimensions_of_bonding": 3, "is_polar": false, "nearest_neighbours_Å": {"Cr–Br": 2.59, "Li–Br": 2.72, "Tl–Br": 3.25}, "neighbours": {"Li1 and Li2": "6 Br at 2.72 to 2.80 Å [LiBr₆ octahedron, angles 82 to 98°]", "Tl1 and Tl2": "6 Br at 3.25 to 3.29 Å", "Cr": "6 Br (4 at 2.59 and 2 at 2.98 Å) [CrBr₆ octahedron, uneven bonds, angles 86 to 94°]", "Br1": "3 Li (2 at 2.72 and 1 at 2.78 Å) and 3 Tl (2 at 3.27 and 1 at 3.28 Å)", "Br2": "2 Li at 2.72 Å, 1 Cr at 2.98 Å and 2 Tl at 3.25 Å", "Br3": "1 Cr at 2.59 Å, 2 Li at 2.73 and 2.80 Å and 2 Tl at 3.28 and 3.29 Å"}, "shortest_distances_of_other_pairs_Å": {"Li–Li": 3.92, "Li–Cr": 3.92, "Tl–Tl": 3.92}, "lowest_mixture_of_other_formulas": [{"formula": "Tl4CrBr6", "space_group": "Cccm", "share_of_atoms": 0.55, "formation_energy_eV_per_atom": -0.965, "structure_is_by_analogy": true}, {"formula": "LiBr", "space_group": "Fm-3m", "share_of_atoms": 0.4, "formation_energy_eV_per_atom": -1.736, "structure_is_from": "the Materials Project"}, {"formula": "CrBr2", "space_group": "C2/m", "share_of_atoms": 0.05, "formation_energy_eV_per_atom": -0.964, "structure_is_from": "the Materials Project"}], "energy_above_that_mixture_meV_per_atom": 49}, "notes_on_the_results": {"notes": ["The crystal's relaxation began in space group R-3m with 15 atoms in the primitive cell, and didn't keep that symmetry.", "Through its 6 Br, each Li shares edges with 4 Li, 4 Tl and 2 Cr, and corners with 6 Tl. Through its 6 Br, each Tl shares edges with 4 Li, 4 Tl and 2 Cr, and corners with 6 Li. Through its 6 Br, Cr shares edges with 6 Li and 6 Tl.", "The magnetic order is undecided, since the lowest states are too close to rank with confidence.", "The gap depends on the order: in r²SCAN+U+rVV10 and on the same k-points, another state, with opposed spins and no net moment, has a gap that is 0.09 eV wider.", "Occupations of the d shells' natural orbitals, out of 1 for each spin, with U = 1 eV on Cr: Cr, majority 0.99 × 3, 0.98, 0.30 and minority 0.16, 0.08, 0.04, 0.03 × 2.", "The electrons with a U may settle in several states, and this is the lowest that a search found in this cell. The orbitals with a U have less symmetry than the starting structure, and the atoms were free to follow.", "The band gap is indirect, from Γ to a point near k = (0, 0.5, 0.5). Both edges of the gap belong to the majority spin. The least direct gap within one spin lies at a point near k = (0, 0.45, 0.5). Here k is in the reciprocal axes of the conventional cell."]}, "run_times": {"relaxation_and_ground_state": ["The learned potential PET-OMat, first guess at the structure, which DFT may not use (15 atoms): 11 s on 4 vCPUs (AMD EPYC).", "Our DFT code, r²SCAN+U+rVV10 single point (15 atoms, 25 k-points, spin-polarised): 69 s on 4 vCPUs (Intel Xeon).", "Our DFT code, r²SCAN+U+rVV10 search for the lowest filling of the orbitals, 3 runs (15 atoms, spin-polarised, light settings): from 31 s (9 k-points) to 5.3 min (2×2×2 k-mesh) on 4 vCPUs (Intel Xeon), summing to 8.2 min.", "Our DFT code, r²SCAN+U+rVV10 single point, 7 runs (15 atoms, spin-polarised): from 14 s (16 k-points, light settings) to 44 s (25 k-points) on 4 vCPUs (Intel Xeon), summing to 3.1 min.", "Our DFT code, r²SCAN+U+rVV10 single point, 13 runs (spin-polarised): from 4 s (15 atoms, 30 k-points, light settings) to 36 s (60 atoms, 8 k-points, light settings) on 16 vCPUs, summing to 2.6 min.", "Our DFT code, r²SCAN+U+rVV10 relaxation, 7 runs (spin-polarised): from 14 s (15 atoms, 48 k-points, 2 steps) to 2.0 min (60 atoms, 32 k-points, 2 steps) on 16 vCPUs (Intel Xeon), summing to 5.0 min.", "Our DFT code, r²SCAN+U+rVV10 single point with band energies, 4 runs (15 atoms, spin-polarised): from 5 s (16 k-points, bands at 20 k-points) to 49 s (128 k-points, bands at 77 k-points) on 16 vCPUs, summing to 92 s.", "Our DFT code, r²SCAN+U+rVV10+SOC single point with band energies (15 atoms, 16 k-points, bands at 20 k-points): 31 s on 16 vCPUs (Intel Xeon).", "Together these used 3.4 vCPU-hours."]}}